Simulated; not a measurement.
{"formula": "ZnAl2S4", "space_group": "I-42m", "property": "orbital make-up of the electronic states", "method": {"name": "r²SCAN, with Löwdin's projections of the states", "program": "our DFT code", "known_error": "In our tests on 61 crystals, our DFT code and VASP agreed within 0.05 eV on a centre and 1 point on a share nine times in ten, but another choice of orbitals often changes a share by 10 to 60% of itself, and typically moves a centre by 0.1 eV, or by 0.3 for an early metal's d and 0.7 for a metal's p."}, "notes": ["Our DFT code projects the states on free atoms' orbitals, made orthogonal by Löwdin's method, and our own script averages over energy, so counts and shares are approximate.", "A shell's centre is the mean energy of the middle 80% of its filled states, over all its element's atoms, and its marks are the means around their 10% and 90% points. Its count includes its share of the bonds, so a formally empty shell has one too.", "In our tests against measurement (in arXiv:1505.05245 and arXiv:2007.11150), r²SCAN put the d states of Zn and Cd 1.6 to 3.2 eV too high.", "Energies are from the valence-band top, and states are counted down to −17 eV. A shell may have gaps between its marks, so its centre is a mean and needn't be a level. Weight in a distant band can pull a mark far out, and the centre too.", "The shares of the highest filled and the lowest empty state are means over any states that are degenerate with them. Those within 0.3 eV can differ, since a flatter band nearby can outweigh that state.", "The rest of the states lies in shells that aren't named, such as most elements' outer s, or in no orbital, as between the atoms. Most metals' empty p shells aren't projected on, so their neighbours' counts and shares take in part of that weight.", "The remaining notes are on the crystal's structure and ground state.", "The gap in r²SCAN is typically 20 to 30% too narrow, by our tests."], "structure": {"cell": {"a": 5.182, "c": 10.794}, "sites": [["Zn", "2a", 0, 0, 0], ["Al", "4d", 0, 0.5, 0.25], ["S", "8i", 0.2416, 0.2416, 0.374]], "relaxed_in": "r²SCAN", "starting_structure": "a calculated one from the Alexandria database"}, "values": {"filled_shells": {"Zn 3d": {"electrons_per_atom": 10.0, "centre_eV": -5.97, "lower_mark_eV": -6.2, "upper_mark_eV": -5.0}, "Al 3p": {"electrons_per_atom": 1.6, "centre_eV": null, "lower_mark_eV": null, "upper_mark_eV": -1.9}, "S 3p": {"electrons_per_atom": 4.9, "centre_eV": -2.3, "lower_mark_eV": -5.1, "upper_mark_eV": -0.4}}, "shares_within_0.3_eV_of_the_valence_band_top_percent": {"S 3p": 94, "Zn 3d": 2, "Al 3p": 1, "the rest": 3}, "shares_within_0.3_eV_of_the_conduction_band_bottom_percent": {"Al 3p": 58, "S 3p": 7, "the rest": 35}, "shares_of_the_highest_filled_state_percent": {"S 3p": 95, "Zn 3d": 3, "Al 3p": 1, "the rest": 2}, "shares_of_the_lowest_empty_state_percent": {"Al 3p": 57, "S 3p": 9, "the rest": 34}}, "ground_state": {"method": "r²SCAN", "program": "our DFT code", "energy_above_hull_meV_per_atom": 15, "magnetic_order": "none"}, "notes_on_the_results": {"notes": ["Part of Al 3p lies far down, among the s bands, which pull its lower mark down to −12.6 eV, and can pull its centre too, which comes out at −6.24 eV, so neither is given as a value.", "The remaining notes are on the crystal's structure and ground state.", "The crystal lies 15 meV per atom above another structure of this formula, a measured one (COD 2310489) in space group Fd-3m."]}, "run_times": {"this_property": ["Our DFT code, r²SCAN single point with density of states (7 atoms, 6×6×6 k-mesh, 12×12×12 k-mesh for the density of states): 8 s on 16 vCPUs (AMD EPYC)."]}}